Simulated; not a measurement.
{"fragment": "I", "formula": "I", "covered_by": "F*, 14 in the cell, or 13.6 a nm²", "face": "Ir(111)", "about": "Part of a network of reactions for the thermal atomic layer deposition of Ir on itself. The slab was cut from the crystal at rev-vdW-DF2's lattice (a = 3.859 Å), and is 11.1 Å thick, with its lowest 67% of atoms held. In rev-vdW-DF2's tests of this slab with Cl, CO and an adatom, a finer k-mesh than the energies' moved an energy of adsorption by up to 0.02 eV (1.0%), a wider cell (where the site was the same) by 0.05 eV (2.3%), and more held layers by 0.06 eV (2.9%), where the percentages are of those energies' mean size.", "method": "Plane-wave PAW DFT in our DFT code. rev-vdW-DF2 made the structures and vibrations, from starts that learned potentials proposed, and r²SCAN+rVV10, optB88-vdW and RPBE are single points on those structures. optB88-vdW is close kin to rev-vdW-DF2, so their agreement shows little. RPBE has no dispersion, so it binds large fragments too weakly, to the slab and to each other. A star marks what is adsorbed. Energies are electronic, with no zero-point energy unless they say so. PET-MAD ran with D3 dispersion. The slab is Ir96, with its lowest 64 atoms held, in a cell of 1.03 nm² by 27.5 Å, with a dipole correction. Its k-mesh is 2×2 shifted for structures and 3×3 shifted for energies, which are extrapolated from a Gaussian smearing of 0.2 eV. Each energy had a search for lower electronic states. rev-vdW-DF2's also tested for a magnet, and the other methods have spin only where it found one. In a bond or a structure the slab's atoms are marked (s) and the layer's (l), and z is from the slab's highest atom under the layer alone. Atoms count as bonded within 1.22 times the sum of their covalent radii plus 0.1 Å, and hollows of different stacking aren't told apart. Wavenumbers are with the slab held still, so by the reduced mass the stretch of a bond to one of its atoms is too low, by up to about half where that atom is much the lighter. The layer is held still too, so the stretch of a heavy atom's bond to one of its light atoms can be several times too low. The layer's copies are spectators, and whatever the equation names is added to them. Every structure has that same count, which stay whole on the slab but are arranged anew, and its energy is taken against the layer alone, as its own search arranged it, which needn't be the lowest way. What is added can squeeze the spectators into the rest of a small cell, which can cost more than on a wide face at this coverage. Only a metal atom that is added, bare or in a complex, may bond to spectators, and not if one of its ligands is their like. Any other bond to one counts as another species, and so as another step. Whether such a layer would form, or last at a process's temperature, isn't tested here.", "the_layer_alone_in_rev-vdW-DF2": {"copies_by_their_bonds": {"F to 1 Ir": 14}}, "known_errors": ["Against 9 binding energies of H, O and small molecules on Ru, Rh and Ir, derived from measurements, the mean absolute error was 0.33 eV (29% of the mean size) in rev-vdW-DF2, 0.49 (43%) in r²SCAN+rVV10, 0.33 (29%) in optB88-vdW and 0.29 (25%) in RPBE. In rev-vdW-DF2, all of them were too strong. RPBE's error is mostly that of NH₃ and two alkanes, which it binds too weakly or not at all. In rev-vdW-DF2, 7 differences between them of over 0.2 eV (0.61 on average) were 25% off, and 100% had the right sign. So rev-vdW-DF2 missed our pass mark (0.2 eV and 25%, with differences under 50% off and 85% right in sign). Trends between faces are barely tested. No measured case had a halogen, a precursor or a large ligand, or was on Mo or a compound.", "That check is of clean faces. Among spectators only two values were checked, water's binding among O on Ru and CO's barrier to burning among O on Rh (with 0.44 of a layer, against the measured 0.5), and the mean absolute error was 0.18 eV (20% of the mean size) in rev-vdW-DF2, 0.33 (37%) in r²SCAN+rVV10, 0.18 (21%) in optB88-vdW and 0.27 (30%) in RPBE. These are too few for a pass.", "A lower arrangement may exist. A fragment that is no step's reactant has seldom had such a start.", "Of 161 random states and tops on covered faces, a search twice as long from another seed found one lower by over 0.1 eV for 29 (18%), by 1.12 eV at most, and only a higher one for 25. It found one for 1 of the 2 that had none.", "In 14 random cases with no spin in the narrower cells, VASP's r²SCAN+rVV10 gave the saddles' heights over their two ends within 0.008 eV of this program's on average (1.0% of their mean size), and 0.04 eV at worst."], "search": "The learned potential PET-MAD relaxed 72 starts, and then 32 changes to the lowest. Some were set aside, as it bonded to a spectator (22 starts). Another learned potential relaxed the lowest again. DFT relaxed 4 of the proposed structures.", "reaction": "I(g) → I*", "its_energy_eV": {"covered": {"rev-vdW-DF2": -2.82, "r²SCAN+rVV10": -2.92, "optB88-vdW": -2.77, "RPBE": -1.73, "range": "1.19 eV, 46% of their mean size (0.15 eV without RPBE)", "signs": "agree"}, "clean": {"rev-vdW-DF2": -3.13, "r²SCAN+rVV10": -3.35, "optB88-vdW": -3.02, "RPBE": -2.37}}, "rise_from_the_clean_face_eV": {"rev-vdW-DF2": 0.31, "r²SCAN+rVV10": 0.43, "optB88-vdW": 0.25, "RPBE": 0.64, "range": "0.39 eV, 96% of their mean size (0.18 eV without RPBE)", "signs": "agree"}, "in_rev-vdW-DF2": {"bonded": "I to 2 Ir", "bonded_on_the_clean_face": "I to 3 Ir", "bonds_to_the_slab_Å": {"I1–Ir(s)": [2.65, 2.65]}, "bader_charge_e": 0.62, "work_function_eV": {"the_layer_alone": 8.56, "with_it": 7.62}, "wavenumbers_cm-1": "58 126 139", "to_the_nearest_spectators_Å": ["I1–F(l) 2.51", "I1–F(l) 2.51", "I1–F(l) 3.58"], "structure_Å": "I1 0.00 0.00 2.32; Ir(s) -0.66 -1.16 0.03; Ir(s) 0.67 1.15 0.02; F(l) -2.15 1.23 1.90; F(l) 2.14 -1.24 1.92; F(l) -0.68 3.49 1.89"}, "run_times": ["a search for a fragment's layers with the learned potential PET-MAD (118 atoms): 2,085 s on 16 vCPUs (AMD EPYC).", "anneals by molecular dynamics, and relaxations with a learned potential, and not DFT (110 atoms): 94 s on one shared H100.", "relaxations with a learned potential, and not DFT, 2 runs (110 to 111 atoms): 1 s each on one shared H100.", "rev-vdW-DF2 relaxation of a slab in our DFT code, 8 runs (110 to 111 atoms): 66 to 203 s each on 16 vCPUs (AMD EPYC, Intel Xeon).", "rev-vdW-DF2 single point on a slab in our DFT code, with a search for lower electronic states, 3 runs (110 to 111 atoms): 64 to 804 s each on 16 vCPUs (AMD EPYC, Intel Xeon).", "a search for a fragment's poses with the learned potential PET-MAD (97 atoms): 98 s on 16 vCPUs (AMD EPYC).", "a search for a fragment's poses among spectators with the learned potential PET-MAD (111 atoms): 536 s on 16 vCPUs (Intel Xeon).", "r²SCAN+rVV10 single point on a slab in our DFT code, with a search for lower electronic states, 2 runs (110 to 111 atoms): 309 to 668 s each on 16 vCPUs (AMD EPYC, Intel Xeon).", "optB88-vdW single point on a slab in our DFT code, with a search for lower electronic states, 2 runs (110 to 111 atoms): 61 to 262 s each on 16 vCPUs (AMD EPYC, Intel Xeon).", "RPBE single point on a slab in our DFT code, with a search for lower electronic states, 2 runs (110 to 111 atoms): 54 to 70 s each on 16 vCPUs (AMD EPYC).", "rev-vdW-DF2 force constants of an adsorbate by finite differences in our DFT code (111 atoms): 239 s on 16 vCPUs (AMD EPYC)."]}